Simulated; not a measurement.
{"material": "Fm-3m HoAs(100) on Fm-3m LaMg₃(100)", "family": "joints between two conductors", "design": {"substrate": "LaMg3", "film": "HoAs", "fit": 1}, "method": "One abrupt interface between two stoichiometric slabs in vacuum, at 0 K, with the film strained to the substrate. Indices are on the axes of each space group's standard setting. Each crystal was relaxed beforehand in r²SCAN+rVV10 in VASP. The learned potential PET-MAD ranked its faces and endings, and with D3 chose the arrangement, and but for magnetic metals and some other magnets set the film's thinning and inner displacements and each slab's far face, which DFT holds as they are. r²SCAN+rVV10 in our DFT code (PAW, 480 eV, dipole correction) relaxed up to 6 Å on each side of the interface, and the same atoms of each slab alone, for up to three pairs of endings. The values are those of the pair with the highest work of separation less the cost of its two cuts, which is the potential's less what the bare slabs gain in DFT.", "check_against_measurements": {"summary": "The works were compared with published values for 30 pairs. The 6 pairs of solid elements, whose values rest on estimated surface energies, were 0.27 J/m² off (root mean square), but the 24 of a metal on a carbide, nitride or boride, mostly measured as liquid drops and then raised by 28% (the median by which the solid metals' calculated surface energies exceed their liquids' measured surface tensions), were 1.3 J/m² too high on average, and their differences hardly beat predicting none (1.15 against 1.26 J/m²). The work functions of 41 faces, nearly all of elements, were 0.31 eV off, and 0.11 eV too low on average. Works between other compounds, and the distance, are unchecked. About a fifth of the library was added after this comparison: most of its magnets, ordered alloys and semimetals, every crystal of over 24 atoms, and those with Pr, Nd or a noble gas.", "properties": {"work of separation": {"bar": "missed, with an error in a change of 1.18 J/m², against a bar of 0.45 and 1.44 for predicting no change", "least_change_taken_as_resolved": "1.45 J/m²"}, "contact potential": {"bar": "missed, with an error in a change of 0.41 eV, against a bar of 0.30 and 0.82 for predicting no change", "least_change_taken_as_resolved": "0.45 eV"}}}, "known_limit": "Where our DFT code holds a lanthanide's 4f shell in the core, it uses pslibrary's PAW files with an added f projector. That projector was set by agreement with VASP, so a repeat in VASP isn't wholly independent.", "warnings": ["The 4f electrons of Ho are held in the core, as for a trivalent atom, by pslibrary's PAW files with an added f projector that was set by agreement with VASP.", "Nothing tests how far the two crystals would react in time, or whether this interface could be grown. Other faces, endings or oxygen contents can give very different values."], "caution": "Some of these results are doubtful; see the notes after them.", "substrate": {"formula": "LaMg3", "space_group": "Fm-3m", "lattice_lengths_A": [7.47, 7.47, 7.47], "face": "(100)", "cells_in_the_ending": 1, "outer_planes_before_relaxing": "LaMg, Mg₂ at 1.9 Å", "on_the_relaxed_bare_face": "each element's outermost atom lies at a depth of 0.0 Å for La and 0.2 Å for Mg", "bare_work_function_eV": 3.19}, "film": {"formula": "HoAs", "space_group": "Fm-3m", "lattice_lengths_A": [5.763, 5.763, 5.763], "face": "(100)", "cells_in_the_ending": 1, "outer_planes_before_relaxing": "HoAs, HoAs at 2.9 Å", "on_the_relaxed_bare_face": "each element's outermost atom lies at a depth of 0.0 Å for As and 0.2 Å for Ho", "note": "The lattice lengths are the unstrained crystal's, and the bare levels the strained film's.", "bare_work_function_eV": 4.09}, "fit": "8 cells of HoAs(100) on 5 of LaMg₃(100), with [010] along [01-3], in 139.5 Å² and 144 atoms; the film is strained by +2.5% and +2.5% in the plane and −0.5% along its normal", "values": {"work_of_separation_J_per_m2": 1.2, "shortest_distance_across_A": 2.65, "contact_potential_eV": 0.9}, "standard_errors": {}, "definitions": {"work_of_separation_J_per_m2": "The energy to part the interface into two relaxed slabs, with the film still strained.", "shortest_distance_across_A": "The shortest distance between an atom of the substrate and one of the film.", "contact_potential_eV": "The film's work function less the substrate's, on the bare faces that join."}, "search": ["the learned potential PET-MAD, with D3's dispersion, relaxed 32 placings of 2 pairs of endings, and has a work of separation of 1.24 J/m² for this one", "LaMg₃ ends, before relaxing and in one cell of its face, in LaMg, Mg₂ at 1.9 Å", "HoAs ends, before relaxing and in one cell of its face, in HoAs, HoAs at 2.9 Å", "the potential has no spin, and was given Y in place of Ho"], "other_endings": ["in the same DFT with LaMg₃ ending in Mg₂, LaMg at 1.9 Å, which ranks 0.15 J/m² behind: contact potential +0.71 eV and work of separation 1.05 J/m², with a bare work function of 3.38 eV for LaMg₃ and As–Mg nearest across (its joined cell's furthest atom, of Mg, moved 3.48 Å; less sure, for a rearranged joined cell)"], "bonding": "shortest distance across 2.65 Å (As–Mg, the film's atom first); contacts within 1.17 times their covalent radii and 0.7 Å of both atoms' shortest: As–Mg 0.7 per nm² at 2.65 Å, As–La 6.5 per nm² at 2.91–3.44 Å, Ho–Mg 2.9 per nm² at 3.35 Å, Ho–La 2.9 per nm² at 3.41 Å", "structure": {"cell_A": [[5.282, 10.564, 0.0], [-10.564, 5.282, 0.0], [0.0, 0.0, 38.4]], "symbols": "Mg Mg La Mg Mg Mg La Mg Mg Mg La Mg Mg Mg La Mg Mg Mg La Mg Mg Mg La Mg Mg Mg La Mg Mg Mg La Mg Mg Mg La Mg Mg Mg La Mg Mg Mg La Mg Mg Mg La Mg Mg Mg La Mg Mg Mg La Mg Mg Mg La Mg Mg Mg La Mg Mg Mg La Mg Mg Mg La Mg Mg Mg La Mg Mg Mg La Mg Ho As Ho As Ho As Ho As Ho As Ho As Ho As Ho As Ho As Ho As Ho As Ho As Ho As Ho As Ho As Ho As Ho As Ho As Ho As Ho As Ho As Ho As Ho As Ho As Ho As Ho As Ho As Ho As Ho As Ho As Ho As Ho As", "substrate_atoms": 80, "positions_from_the_learned_potential_A": [[-2.64, 5.28, 6.94], [-5.29, 7.92, 6.94], [-2.64, 7.92, 8.91], [-5.28, 5.28, 8.89], [-5.28, 7.92, 10.75], [-2.64, 5.28, 10.75], [-5.28, 5.28, 12.57], [-2.64, 7.92, 12.57], [-2.64, 5.28, 14.44], [-5.28, 7.92, 14.44], [-2.65, 7.92, 16.31], [-5.28, 5.32, 16.29], [-5.2, 8.0, 18.31], [-2.71, 5.37, 18.31], [-5.65, 5.03, 20.01], [-2.65, 7.92, 20.11], [-2.64, 10.56, 6.94], [-5.29, 13.2, 6.94], [-2.64, 13.2, 8.91], [-5.28, 10.56, 8.89], [-5.28, 13.2, 10.75], [-2.64, 10.57, 10.75], [-5.28, 10.56, 12.57], [-2.64, 13.2, 12.57], [-2.64, 10.56, 14.44], [-5.28, 13.2, 14.44], [-2.66, 13.1, 16.29], [-5.24, 10.55, 16.28], [-5.34, 13.3, 17.94], [-2.57, 10.47, 18.31], [-5.55, 10.93, 20.01], [-2.75, 13.14, 19.74], [-7.92, 5.28, 6.94], [-0.0, 2.64, 6.94], [-7.92, 7.92, 8.91], [-5.28, 15.84, 8.89], [0.0, 2.64, 10.75], [-7.92, 5.28, 10.75], [0.0, 0.0, 12.57], [-7.92, 7.92, 12.57], [-7.92, 5.28, 14.44], [0.0, 2.64, 14.44], [-7.83, 7.91, 16.28], [5.28, 10.56, 16.17], [0.06, 2.55, 17.94], [-8.02, 5.23, 17.95], [5.25, 10.57, 19.92], [-7.86, 7.82, 19.74], [-7.92, 10.56, 6.94], [-0.0, 7.92, 6.94], [2.64, 7.92, 8.91], [0.0, 5.28, 8.89], [0.0, 7.92, 10.75], [-7.92, 10.57, 10.75], [0.0, 5.28, 12.57], [2.64, 7.92, 12.57], [2.64, 5.28, 14.44], [-0.0, 7.92, 14.44], [2.54, 7.94, 16.29], [-0.04, 5.29, 16.28], [-0.09, 7.86, 18.31], [-7.92, 10.56, 17.9], [0.26, 4.91, 20.0], [2.56, 8.02, 19.76], [2.64, 10.56, 6.94], [-0.0, 13.2, 6.94], [-2.64, 2.64, 8.91], [0.0, 10.56, 8.89], [-5.28, 2.64, 10.75], [2.65, 10.57, 10.75], [0.0, 10.56, 12.57], [-2.64, 2.64, 12.57], [2.64, 10.56, 14.44], [-5.28, 2.64, 14.44], [-2.63, 2.75, 16.29], [-0.01, 10.52, 16.28], [-5.28, 2.65, 17.9], [2.72, 10.62, 17.93], [0.37, 10.83, 20.01], [-2.54, 2.71, 19.75], [-2.62, 7.92, 31.32], [-5.26, 9.24, 31.46], [-5.26, 9.24, 28.54], [-2.62, 7.91, 28.51], [-2.62, 7.92, 25.68], [-5.28, 9.22, 25.65], [-5.28, 9.07, 22.88], [-2.62, 7.92, 22.78], [-5.26, 2.64, 31.32], [-7.9, 3.96, 31.46], [-7.9, 3.95, 28.54], [-5.26, 2.63, 28.51], [-5.26, 2.64, 25.61], [-2.62, 14.5, 25.65], [-2.66, 14.48, 22.86], [-5.26, 2.64, 22.39], [-1.3, 3.96, 31.32], [-3.94, 5.28, 31.46], [-3.94, 5.28, 28.54], [-1.3, 3.95, 28.51], [-1.27, 3.96, 25.63], [-3.92, 5.26, 25.65], [-3.77, 5.26, 22.88], [-1.18, 4.0, 22.61], [-7.9, 10.56, 31.32], [0.02, 6.6, 31.46], [0.02, 6.6, 28.54], [-7.9, 10.56, 28.51], [-7.9, 10.56, 25.61], [0.04, 6.62, 25.65], [0.04, 6.77, 22.88], [-7.91, 10.56, 22.4], [1.34, 9.24, 31.32], [-1.3, 10.56, 31.46], [-1.3, 10.56, 28.54], [1.34, 9.24, 28.51], [1.34, 9.27, 25.63], [-1.32, 10.58, 25.65], [-1.47, 10.59, 22.88], [1.3, 9.36, 22.6], [-10.54, 5.28, 31.32], [-2.62, 1.31, 31.46], [-2.62, 1.31, 28.54], [-10.54, 5.27, 28.51], [-10.54, 5.28, 25.68], [-2.62, 1.34, 25.65], [-2.59, 1.36, 22.87], [-10.54, 5.28, 22.84], [-6.58, 6.6, 31.32], [-9.22, 7.92, 31.46], [-9.22, 7.92, 28.54], [-6.58, 6.59, 28.51], [-6.58, 6.57, 25.63], [-9.2, 7.92, 25.65], [-9.18, 7.89, 22.86], [-6.54, 6.48, 22.61], [-3.94, 11.88, 31.32], [-6.58, 13.2, 31.46], [-6.58, 13.2, 28.54], [-3.94, 11.88, 28.51], [-3.97, 11.88, 25.63], [-6.6, 13.2, 25.65], [3.93, 7.96, 22.87], [-4.07, 11.84, 22.61]], "relaxed_positions_A": [[-2.64, 5.28, 6.94], [-5.29, 7.92, 6.94], [-2.64, 7.92, 8.91], [-5.28, 5.28, 8.89], [-5.28, 7.92, 10.75], [-2.64, 5.28, 10.75], [-5.28, 5.28, 12.57], [-2.64, 7.92, 12.57], [-2.64, 5.28, 14.44], [-5.28, 7.92, 14.44], [-2.64, 7.92, 16.37], [-5.27, 5.32, 16.31], [-5.22, 7.99, 18.36], [-2.71, 5.35, 18.36], [-5.61, 5.08, 20.11], [-2.64, 7.92, 20.19], [-2.64, 10.56, 6.94], [-5.29, 13.2, 6.94], [-2.64, 13.2, 8.91], [-5.28, 10.56, 8.89], [-5.28, 13.2, 10.75], [-2.64, 10.57, 10.75], [-5.28, 10.56, 12.57], [-2.64, 13.2, 12.57], [-2.64, 10.56, 14.44], [-5.28, 13.2, 14.44], [-2.66, 13.13, 16.33], [-5.25, 10.55, 16.31], [-5.34, 13.28, 18.03], [-2.57, 10.5, 18.36], [-5.49, 10.89, 20.11], [-2.72, 13.17, 19.86], [-7.92, 5.28, 6.94], [-0.0, 2.64, 6.94], [-7.92, 7.92, 8.91], [-5.28, 15.84, 8.89], [0.0, 2.64, 10.75], [-7.92, 5.28, 10.75], [0.0, 0.0, 12.57], [-7.92, 7.92, 12.57], [-7.92, 5.28, 14.44], [0.0, 2.64, 14.44], [-7.85, 7.9, 16.33], [5.28, 10.56, 16.23], [0.06, 2.57, 18.03], [-7.99, 5.22, 18.03], [5.29, 10.57, 19.99], [-7.88, 7.84, 19.85], [-7.92, 10.56, 6.94], [-0.0, 7.92, 6.94], [2.64, 7.92, 8.91], [0.0, 5.28, 8.89], [0.0, 7.92, 10.75], [-7.92, 10.57, 10.75], [0.0, 5.28, 12.57], [2.64, 7.92, 12.57], [2.64, 5.28, 14.44], [0.0, 7.92, 14.44], [2.57, 7.94, 16.33], [-0.03, 5.3, 16.31], [-0.06, 7.85, 18.36], [-7.92, 10.56, 18.0], [0.21, 4.95, 20.11], [2.6, 8.0, 19.86], [2.64, 10.56, 6.94], [-0.0, 13.2, 6.94], [-2.64, 2.64, 8.91], [0.0, 10.56, 8.89], [-5.28, 2.64, 10.75], [2.65, 10.57, 10.75], [0.0, 10.56, 12.57], [-2.64, 2.64, 12.57], [2.64, 10.56, 14.44], [-5.28, 2.64, 14.44], [-2.62, 2.71, 16.33], [-0.01, 10.53, 16.31], [-5.28, 2.64, 18.0], [2.71, 10.62, 18.03], [0.34, 10.77, 20.11], [-2.56, 2.68, 19.86], [-2.63, 7.92, 31.33], [-5.27, 9.24, 31.47], [-5.27, 9.24, 28.55], [-2.63, 7.92, 28.52], [-2.63, 7.92, 25.72], [-5.29, 9.22, 25.71], [-5.28, 9.07, 22.98], [-2.63, 7.92, 22.84], [-5.27, 2.64, 31.33], [-7.91, 3.96, 31.47], [-7.91, 3.96, 28.55], [-5.27, 2.64, 28.52], [-5.27, 2.64, 25.66], [-2.62, 14.5, 25.69], [-2.67, 14.5, 22.93], [-5.27, 2.64, 22.51], [-1.31, 3.96, 31.33], [-3.95, 5.28, 31.47], [-3.94, 5.28, 28.55], [-1.31, 3.96, 28.52], [-1.28, 3.96, 25.68], [-3.93, 5.26, 25.71], [-3.77, 5.26, 22.98], [-1.21, 4.0, 22.73], [-7.91, 10.56, 31.33], [0.02, 6.6, 31.47], [0.02, 6.6, 28.55], [-7.91, 10.56, 28.52], [-7.91, 10.56, 25.66], [0.04, 6.62, 25.71], [0.03, 6.77, 22.98], [-7.91, 10.56, 22.51], [1.33, 9.24, 31.33], [-1.3, 10.56, 31.47], [-1.3, 10.56, 28.55], [1.33, 9.24, 28.52], [1.34, 9.27, 25.68], [-1.33, 10.58, 25.71], [-1.48, 10.58, 22.98], [1.29, 9.34, 22.72], [-10.55, 5.28, 31.33], [-2.62, 1.32, 31.47], [-2.62, 1.32, 28.55], [-10.55, 5.28, 28.52], [-10.55, 5.28, 25.73], [-2.63, 1.34, 25.69], [-2.59, 1.35, 22.93], [-10.55, 5.28, 22.9], [-6.59, 6.6, 31.33], [-9.23, 7.92, 31.47], [-9.23, 7.92, 28.55], [-6.59, 6.6, 28.52], [-6.59, 6.57, 25.68], [-9.21, 7.92, 25.69], [-9.2, 7.88, 22.93], [-6.54, 6.5, 22.73], [-3.95, 11.88, 31.33], [-6.59, 13.2, 31.47], [-6.59, 13.2, 28.55], [-3.95, 11.88, 28.52], [-3.98, 11.88, 25.68], [-6.61, 13.2, 25.69], [3.95, 7.96, 22.93], [-4.04, 11.84, 22.72]], "largest_force_eV_per_A": 0.013}, "notes_on_the_results": {"warnings": ["HoAs has few states at its Fermi level, which its faces, strain or doping can therefore move, and it's calculated without spin–orbit coupling."]}, "run_times": ["structure search with the learned potential PET-MAD and D3 (144 atoms): 150 s on 16 vCPUs (AMD EPYC).", "r²SCAN+rVV10 relaxation of a slab in our DFT code, 5 runs (64 to 144 atoms): 36 to 1,045 s each on 16 vCPUs (AMD EPYC, Intel Xeon).", "r²SCAN+rVV10 single point of a slab in our DFT code, 2 runs (144 atoms): 1,169 to 1,406 s each on 60 vCPUs (AMD EPYC, Intel Xeon).", "r²SCAN+rVV10 single point of a slab in our DFT code, 3 runs (64 to 80 atoms): 291 to 454 s each on 16 vCPUs (Intel Xeon)."]}